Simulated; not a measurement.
{"formula": "TbInSnCl6", "space_group": "P312", "property": "effective masses", "method": {"name": "r²SCAN+rVV10 without spin–orbit coupling or phonons, as the bare bands' conductivity masses, averaged over each edge's carriers at 300 K", "program": "Our DFT code and BoltzTraP2 26.3.1", "known_error": "We have no test with 4f electrons in the core, and in our tests against HSE06 with spin–orbit coupling, r²SCAN's mean masses were 8% off for the electrons of 12 semiconductors and 13% off for the holes of nine, which were mostly too light."}, "notes": ["A carrier's mass is the harmonic mean over directions.", "The distance to the next band is the least at one k-point, among the states within 0.1 eV of the edge.", "Spin–orbit coupling on its heavy atoms can change the masses markedly.", "Real 4f levels, which are left out, can lie within the gap, and then take the place of a band edge.", "Coordinates of k are in the reciprocal axes of the conventional cell.", "The remaining notes are on the crystal's structure and ground state.", "Tb is calculated as trivalent, with its 4f electrons held in the core, so their moment and levels are left out. Its PAW file is pslibrary's, regenerated with an added f projector that was set by agreement with VASP.", "The gap in r²SCAN+rVV10 is usually too narrow, but the 4f levels that are left out, above all Pr's and Tb's, can really lie inside a wide gap, and make the real one narrower still.", "With spin–orbit coupling a gap in r²SCAN+rVV10 is usually too narrow, so it needn't be nearer the real one than the gap without.", "The ground state's values with spin–orbit coupling are our DFT code's without it, plus the changes that VASP finds in r²SCAN, since our DFT code can't add it with our PAW files that hold 4f electrons in the core."], "caution": "The crystal's structure or ground state is in some doubt; see the notes after the results.", "structure": {"cell": {"a": 7.208, "c": 6.356}, "sites": [["Tb", "1a", 0, 0, 0], ["In", "1d", "1/3", "2/3", 0.5], ["Sn", "1e", "2/3", "1/3", 0], ["Cl", "6l", 0.3149, 0.0264, 0.2383]], "relaxed_in": "r²SCAN+rVV10", "starting_structure": "a calculated one from the Alexandria database"}, "values": {"electron_mass_mₑ": 1.7, "electron_masses_by_direction_mₑ": {"in the ab plane": 2.0, "along c": 1.4}, "electron_density_of_states_mass_mₑ": 3.1, "effective_density_of_conduction_states_at_300_K_per_cm3": 1.4e+20, "conduction_bottom_at": "near k = (0.33, 0.33, 0.05)", "distance_to_the_next_conduction_band_eV": 0.09, "hole_mass_mₑ": 1.5, "hole_masses_by_direction_mₑ": {"in the ab plane": 1.2, "along c": 3.3}, "hole_density_of_states_mass_mₑ": 1.7, "effective_density_of_valence_states_at_300_K_per_cm3": 5.7e+19, "valence_top_at": "Γ", "distance_to_the_next_valence_band_eV": 0.94}, "ground_state": {"method": "r²SCAN+rVV10", "program": "our DFT code", "energy_above_hull_meV_per_atom": 72, "magnetic_order_without_4f_moments": "none"}, "notes_on_the_results": {"notes": ["The remaining notes are on the crystal's structure and ground state.", "The ground state's band edges weren't searched for again with spin–orbit coupling, so its gap with that may be too wide."]}, "run_times": {"this_property": ["Our DFT code, r²SCAN+rVV10 single point with band energies, 2 runs (9 atoms, 4×4×4 k-mesh): 9 s (bands at 1 k-point) and 18 s (bands at 37 k-points) on 4 vCPUs (Intel Xeon).", "Our DFT code, r²SCAN+rVV10 single point with band energies, 4 runs (9 atoms, 4×4×4 k-mesh): from 14 s (bands at 195 k-points) to 47 s (bands at 179 k-points) on 16 vCPUs (Intel Xeon), summing to 1.8 min.", "BoltzTraP2, band interpolation and Boltzmann transport (9 atoms, 5 bands, 379 irreducible k-points): 7 s on 4 vCPUs (AMD EPYC).", "Together these used 31 vCPU-minutes."]}}